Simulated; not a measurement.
{"material": "amorphous La₂Si₂O₇", "defect": "Fe in place of Si", "method": "These results are calculated by density functional theory, in the hybrid HSE06 unless a key names another functional. The film is modelled by 6 periodic cells, with no surface, which were chosen from 8 for a low energy, a wide gap and few dangling bonds. First the learned potential PET-MAD-S 1.6 quenched them from the melt at about 70 K/ps, with springs to keep hot anions from pairing. r²SCAN then aged each by keeping whichever of over 100 local disturbances lowered it, and r²SCAN+rVV10 relaxed it to zero stress. Plain r²SCAN then relaxed its atoms once more. Each site is a random Si atom of a cell. The film only relaxes about the defect, and isn't melted or annealed with it, so an impurity that was there during growth may be bonded otherwise. Our plane-wave PAW DFT code relaxed each charge at fixed volume and spin, first in r²SCAN (500 eV) from distorted starts and from the neighbouring charges' structures, and then in HSE06 (450 eV) from the best of those, at Γ. Spin–orbit coupling and zero-point motion are left out. Charged cells have Kumagai and Oba's correction, and vertical levels that of Gake et al., both in our own code, with the film's dielectric constants from perturbation theory in r²SCAN, at Γ in one to three of its cells.", "known_error": "In our tests, mostly on vacancies, H and main-group guests in oxides and nitrides, a site's thermodynamic level in HSE06 moved by 0.05 eV in VASP at the same structures (root mean square), by 0.2 in a cell four times as large, and by 0.2 with 60% more starts, which moved a mean of six sites by 0.1. Most hardly moved, and a few by 1 eV or more. Those starts moved HSE06's vertical levels by 0.4 eV, and formation energies in both HSE06 and r²SCAN by 0.2, apart from two sites in Si₃N₄. Where we compared them, HSE06's gaps of such cells lay from about 1.5 eV under measured ones (SiO₂ and AlN) to about 1 over (Nb₂O₅), so whether a level near an edge is in a real film's gap isn't settled.", "check_against_measurements": "In HSE06, eleven vertical levels in amorphous oxides were 0.9 eV from measured absorption, photoemission and detrapping energies (root mean square), which misses our bar of 0.6, though an absorption also has the attraction that these leave out. The error in a change was 1.2 eV, against 2.1 for predicting none. HSE06's thermodynamic levels in two silicate glasses failed against redox potentials in melts: under 80% of pairs were in order, and changes were worse than predicting none. A melt compensates each charge and these cells don't, and the errors follow the defect's charge, by about 1 eV for each unit.", "definitions": "A level is the Fermi level at which two relaxed charges are equal in energy, whatever barrier lies between them. A vertical level keeps the atoms of its first charge, and has no attraction between electron and hole. Each method's edges are its own highest filled and lowest empty levels of the same cell with nothing added. They can be tail states, and they and the film's own traps can lie on the miscoordinated atoms that a fast quench leaves. U is the level at which a charge gains an electron less that at which it loses one. It is given only at sites where every carrier is on or beside the defect, and the spin on the Fe changes in both steps with no bond between anions made or broken, so its mean needn't be the difference of the mean levels. A carrier counts as spread if under about half of it lies in a sphere of 15 atoms' volume. So small a cell can't hold a shallow, hydrogen-like state. A state with no unpaired electron is spin-restricted. Each method has its own state of each charge, which is the lowest that it found, except that one with a spread carrier has to be 0.7 eV lower to count, and one with a carrier trapped elsewhere 0.5 eV. Charges that weren't tried can be lower, as the film itself can trap further carriers. A bond is any contact within 0.45 Å of the covalent radii's sum that no third atom bridges at over 80°. Formation energies have the Fermi level at the method's own valence edge, and exchange atoms with bcc Fe and Si. They leave out what the glass itself gained, where undoing the defect shows a gain. If the Fe held all the change, its formal valence would be the charge plus 4. An atom's spin or share is that in its Voronoi cell.", "charges_tried": ["+1", "0", "−1", "−2", "−3"], "site": "2 of 6", "place_angstrom": [10.29, 3.56, 3.65], "bonds_of_the_Si_that_was_there_in_r2scan": "O at 1.61, O at 1.61, O at 1.64, O at 1.69 Å", "the_host_cells_atoms_by_number_of_bonds_in_r2scan": {"La": {"6": 3, "7": 6, "8": 11}, "O": {"2": 3, "3": 46, "4": 21}, "Si": {"4": 20}}, "structure_before_relaxing_made_from_the_r2scan_host": {"lattice_angstrom": [[11.827, -0.189, -0.436], [-0.199, 11.083, 0.387], [-0.418, 0.364, 11.994]], "positions_angstrom": {"La1": [1.03, 6.84, 3.81], "La2": [10.43, 5.67, 6.01], "La3": [8.43, 5.66, 9.57], "La4": [3.99, 1.27, 1.88], "La5": [2.91, 9.39, 6.31], "La6": [5.82, 4.3, 0.14], "La7": [7.05, 10.59, 5.03], "La8": [8.84, 6.11, 2.24], "La9": [1.8, 6.75, 9.69], "La10": [2.69, 10.22, 9.88], "La11": [7.77, 9.98, 1.3], "La12": [11.55, 1.12, 1.29], "La13": [2.99, 3.25, 8.86], "La14": [9.23, 2.0, 6.92], "La15": [5.1, 6.84, 8.0], "La16": [2.03, 3.06, 4.61], "La17": [10.99, 10.38, 5.57], "La18": [5.8, 3.87, 4.61], "La19": [10.89, 8.59, 11.68], "La20": [8.29, 9.49, 8.28], "O21": [2.77, 7.09, 5.68], "O22": [8.95, 10.99, 6.29], "O23": [1.11, 5.15, 5.8], "O24": [4.07, 0.0, 7.26], "O25": [2.17, 2.31, 6.85], "O26": [2.13, 4.99, 2.81], "O27": [11.23, 2.18, 9.66], "O28": [1.05, 8.43, 1.99], "O29": [6.11, 4.75, 8.75], "O30": [0.45, 8.97, 9.79], "O31": [10.27, 4.05, 8.0], "O32": [6.45, 2.63, 1.75], "O33": [5.21, 0.39, 9.42], "O34": [1.73, 1.18, 9.04], "O35": [5.89, 10.26, 2.7], "O36": [4.79, 6.58, 1.01], "O37": [1.58, 9.41, 4.34], "O38": [9.56, 0.3, 8.83], "O39": [3.09, 4.09, 12.76], "O40": [-0.1, 6.92, 8.24], "O41": [9.83, 8.36, 1.66], "O42": [7.16, 8.4, 6.33], "O43": [2.78, 8.4, 11.36], "O44": [4.95, 7.71, 3.37], "O45": [5.21, 2.36, 7.78], "O46": [7.23, 3.42, 6.64], "O47": [10.95, 10.37, 3.06], "O48": [11.35, 2.41, 3.29], "O49": [6.78, 0.2, 7.2], "O50": [1.0, 4.36, 9.55], "O51": [6.89, 7.72, 9.32], "O52": [4.47, 0.16, -0.29], "O53": [9.88, 7.75, 9.54], "O54": [4.22, 6.35, 10.51], "O55": [8.41, 6.4, 4.69], "O56": [9.17, 1.73, 11.07], "O57": [7.08, 7.73, 1.85], "O58": [10.85, 7.92, 4.13], "O59": [8.65, 9.45, 3.68], "O60": [6.31, 5.38, 2.65], "O61": [6.08, 6.04, 5.99], "O62": [8.91, 3.49, 2.67], "O63": [4.16, 2.32, 3.9], "O64": [11.52, 1.29, 6.61], "O65": [6.67, 1.3, 11.32], "O66": [3.29, 8.36, 8.47], "O67": [7.57, 3.89, 11.29], "O68": [4.69, 9.82, 4.89], "O69": [1.9, 2.44, 2.27], "O70": [10.53, 5.81, 0.51], "O71": [3.0, 5.49, 7.84], "O72": [7.98, 9.22, 11.2], "O73": [10.54, 4.64, 10.42], "O74": [7.57, 2.56, 9.08], "O75": [4.69, 2.82, 10.55], "O76": [8.45, 6.34, 7.27], "O77": [5.42, 8.64, 11.3], "O78": [10.81, 5.09, 3.42], "O79": [3.41, 9.66, 2.52], "O80": [0.43, 6.75, 11.61], "O81": [10.78, 11.03, 11.55], "O82": [7.37, 1.86, 4.06], "O83": [1.22, 10.73, 7.26], "O84": [10.42, 8.93, 7.3], "O85": [7.2, 6.57, 11.58], "O86": [9.87, 3.5, 5.2], "O87": [1.48, 11.13, 2.13], "O88": [0.69, 4.02, 0.8], "O89": [3.65, 4.54, 5.53], "O90": [8.69, 1.0, 1.83], "Si91": [10.1, 8.98, 3.14], "Si92": [1.76, 9.68, 2.75], "Si93": [4.15, 7.63, 11.54], "Si94": [7.51, 6.82, 5.98], "Si95": [6.5, 3.36, 8.05], "Si96": [2.63, 5.58, 6.24], "Si97": [6.91, 8.04, 10.94], "Si98": [-0.56, 5.61, 12.13], "Si99": [1.21, 1.16, 7.49], "Si100": [10.27, 0.93, 10.11], "Si101": [11.28, 3.74, 9.22], "Si102": [7.83, 2.18, 2.52], "Si103": [4.75, 9.32, 3.36], "Si104": [7.74, 2.42, 10.74], "Si105": [2.14, 3.92, 1.61], "Si106": [5.8, 6.87, 2.28], "Si107": [11.1, 8.06, 8.48], "Si108": [5.38, 0.68, 7.8], "Si109": [5.1, 1.28, 10.8], "Fe110": [10.29, 3.56, 3.65]}}, "gap_in_hse06_ev": 5.89, "gap_in_r2scan_ev": 4.62, "levels": [{"charges": "+1/0", "above_valence_edge_in_hse06_ev": 0.53, "below_conduction_edge_in_hse06_ev": 5.36, "above_valence_edge_in_r2scan_ev": 0.3}, {"charges": "0/−1", "above_valence_edge_in_hse06_ev": 1.35, "below_conduction_edge_in_hse06_ev": 4.55, "above_valence_edge_in_r2scan_ev": 1.11}, {"charges": "−1/−2", "above_valence_edge_in_hse06_ev": 3.86, "below_conduction_edge_in_hse06_ev": 2.04, "above_valence_edge_in_r2scan_ev": 3.28}, {"charges": "−2/−3", "above_valence_edge_in_hse06_ev": 5.41, "below_conduction_edge_in_hse06_ev": 0.48, "above_valence_edge_in_r2scan_ev": 4.31}], "vertical_levels": [{"from_charge": "+1", "to_charge": "0", "above_valence_edge_in_hse06_ev": 2.03, "below_conduction_edge_in_hse06_ev": 3.86}, {"from_charge": "0", "to_charge": "−1", "above_valence_edge_in_hse06_ev": 2.9, "below_conduction_edge_in_hse06_ev": 2.99}, {"from_charge": "−1", "to_charge": "0", "above_valence_edge_in_hse06_ev": 0.05, "below_conduction_edge_in_hse06_ev": 5.84}, {"from_charge": "−1", "to_charge": "−2", "above_valence_edge_in_hse06_ev": 5.23, "below_conduction_edge_in_hse06_ev": 0.66}, {"from_charge": "−2", "to_charge": "−1", "above_valence_edge_in_hse06_ev": 2.44, "below_conduction_edge_in_hse06_ev": 3.46}, {"from_charge": "−3", "to_charge": "−2", "above_valence_edge_in_hse06_ev": 3.91, "below_conduction_edge_in_hse06_ev": 1.98}], "u_by_charge_in_hse06_ev": {"0": 0.81, "−1": 2.51, "−2": 1.56}, "gained_by_the_glass_itself_in_hse06_ev": 0.04, "gained_by_the_glass_itself_in_r2scan_ev": 0.11, "states_in_hse06": [{"charge": "+1", "unpaired_electrons": 3, "carriers": "on or beside the defect", "lowest_of_the_charges_tried_at_fermi_levels": "below 0.53 eV", "formation_energy_in_r2scan_ev": 5.07, "correction_included_in_hse06_ev": 0.23, "bonds_of_the_added_Fe": "O at 1.65, O at 1.66, O at 1.67, O at 1.84 Å", "atoms_with_most_spin": [{"atom": "Fe110", "spin": 2.51}, {"atom": "O62", "spin": 0.14, "from_the_added_atom_angstrom": 1.8, "bonds": "Si at 1.71, Fe at 1.84, La at 2.66 Å"}, {"atom": "O86", "spin": 0.14, "from_the_added_atom_angstrom": 1.7, "bonds": "Fe at 1.67, La at 2.47, La at 2.51 Å"}, {"atom": "O78", "spin": 0.11, "from_the_added_atom_angstrom": 1.6, "bonds": "Fe at 1.65, La at 2.64, La at 2.71, La at 2.77 Å"}], "other_minima": [{"uncorrected_energy_over_this_in_hse06_ev": -0.17, "unpaired_electrons": 5, "carriers": "some trapped elsewhere in the film"}, {"uncorrected_energy_over_this_in_hse06_ev": 0.01, "unpaired_electrons": 5, "carriers": "some trapped elsewhere in the film"}, {"uncorrected_energy_over_this_in_hse06_ev": 0.14, "unpaired_electrons": 5, "carriers": "some trapped elsewhere in the film"}, {"uncorrected_energy_over_this_in_hse06_ev": 0.44, "unpaired_electrons": 1}, {"uncorrected_energy_over_this_in_hse06_ev": 0.48, "unpaired_electrons": 1}], "unpaired_electrons_tried_in_either_method": [1, 3, 5], "starts": {"HSE06": 9, "r²SCAN": 20}, "largest_force_ev_per_angstrom": 0.01, "relaxed_positions_of_atoms_that_moved_over_0.15_angstrom": {"La1": [1.11, 6.83, 3.29], "La2": [10.65, 6.13, 5.81], "La3": [8.61, 5.71, 9.48], "La9": [1.67, 6.72, 9.77], "La14": [9.31, 2.11, 7.25], "La17": [10.77, 10.69, 5.52], "La19": [10.65, 8.61, 11.62], "O21": [3.47, 7.13, 6.12], "O22": [8.8, 11.24, 6.44], "O23": [1.29, 5.67, 5.6], "O24": [3.91, -0.02, 7.3], "O25": [2.01, 2.53, 6.84], "O26": [2.63, 5.02, 3.03], "O27": [11.5, 1.91, 10.11], "O28": [1.05, 8.71, 1.72], "O31": [10.16, 3.91, 8.95], "O34": [1.77, 1.07, 8.88], "O37": [1.75, 9.01, 4.16], "O38": [9.68, 0.28, 8.93], "O39": [3.37, 3.95, 12.96], "O41": [9.7, 8.46, 1.66], "O43": [2.74, 8.24, 11.43], "O47": [11.1, 10.3, 3.08], "O48": [11.18, 2.16, 3.64], "O49": [6.58, 0.05, 7.18], "O50": [1.01, 4.27, 9.95], "O53": [9.76, 8.02, 9.36], "O58": [10.87, 7.69, 3.86], "O59": [8.83, 9.53, 3.89], "O61": [6.23, 5.98, 6.05], "O64": [11.44, 1.36, 6.75], "O66": [3.15, 8.39, 8.6], "O69": [1.54, 2.9, 2.08], "O70": [11.13, 5.96, 1.09], "O71": [2.8, 5.44, 7.94], "O73": [10.98, 4.01, 11.51], "O74": [7.47, 2.42, 9.06], "O76": [8.67, 6.29, 7.2], "O78": [10.9, 4.89, 3.49], "O80": [-0.5, 6.6, 11.04], "O81": [10.59, 10.93, 11.83], "O83": [1.15, 11.01, 6.78], "O84": [10.48, 9.04, 7.14], "O85": [7.45, 6.63, 11.57], "O86": [10.06, 3.71, 5.52], "O87": [1.59, 11.33, 2.52], "O88": [1.66, 5.25, 0.7], "O89": [3.69, 4.52, 5.7], "Si96": [2.76, 5.71, 6.3], "Si98": [-0.35, 5.7, 12.35], "Si100": [10.29, 0.84, 10.28], "Si101": [11.38, 3.53, 9.94], "Si105": [2.47, 4.17, 1.66], "Si107": [11.09, 8.23, 8.41], "Fe110": [10.17, 3.46, 3.88]}}, {"charge": "0", "unpaired_electrons": 4, "carriers": "on or beside the defect", "lowest_of_the_charges_tried_at_fermi_levels": "above 0.53 eV and below 1.35 eV", "formation_energy_in_r2scan_ev": 5.38, "bonds_of_the_added_Fe": "O at 1.71, O at 1.74, O at 1.78, O at 1.90 Å", "atoms_with_most_spin": [{"atom": "Fe110", "spin": 3.35}, {"atom": "O48", "spin": 0.19, "from_the_added_atom_angstrom": 1.8, "bonds": "Fe at 1.78, La at 2.44, La at 2.73, La at 2.85 Å"}, {"atom": "O78", "spin": 0.16, "from_the_added_atom_angstrom": 1.7, "bonds": "Fe at 1.74, La at 2.49, La at 2.52, La at 2.61 Å"}, {"atom": "O62", "spin": 0.13, "from_the_added_atom_angstrom": 1.9, "bonds": "Si at 1.69, Fe at 1.90, La at 2.59 Å"}], "unpaired_electrons_tried_in_either_method": [0, 2, 4], "starts": {"HSE06": 1, "r²SCAN": 16}, "largest_force_ev_per_angstrom": 0.017, "relaxed_positions_of_atoms_that_moved_over_0.15_angstrom": {"La1": [1.0, 6.8, 3.34], "La2": [10.62, 6.09, 5.81], "La3": [8.61, 5.73, 9.48], "La9": [1.66, 6.72, 9.75], "La14": [9.33, 2.13, 7.21], "La17": [10.79, 10.75, 5.46], "La19": [10.64, 8.6, 11.63], "O21": [3.48, 7.12, 6.12], "O22": [8.8, 11.26, 6.4], "O23": [1.29, 5.65, 5.6], "O24": [3.93, -0.05, 7.3], "O25": [2.0, 2.53, 6.85], "O26": [2.55, 5.02, 3.02], "O27": [11.48, 1.9, 10.04], "O28": [1.03, 8.68, 1.73], "O31": [10.16, 3.93, 8.92], "O34": [1.81, 1.06, 8.88], "O37": [1.74, 8.98, 4.17], "O39": [3.39, 3.97, 12.97], "O40": [-0.1, 7.11, 8.19], "O43": [2.73, 8.22, 11.42], "O47": [11.07, 10.27, 3.04], "O48": [11.26, 1.98, 3.65], "O49": [6.6, 0.06, 7.17], "O50": [1.01, 4.26, 9.91], "O53": [9.77, 8.04, 9.36], "O58": [10.86, 7.78, 4.0], "O59": [8.77, 9.55, 3.84], "O64": [11.45, 1.32, 6.82], "O66": [3.15, 8.38, 8.6], "O69": [1.57, 2.86, 2.04], "O70": [11.14, 5.93, 1.05], "O71": [2.81, 5.44, 7.93], "O73": [10.97, 4.0, 11.47], "O74": [7.48, 2.42, 9.04], "O76": [8.63, 6.31, 7.21], "O80": [-0.51, 6.59, 11.0], "O81": [10.57, 10.93, 11.82], "O83": [1.17, 11.02, 6.76], "O84": [10.49, 9.13, 7.18], "O85": [7.41, 6.61, 11.54], "O86": [10.19, 3.7, 5.56], "O87": [1.58, 11.3, 2.53], "O88": [1.67, 5.21, 0.63], "O89": [3.69, 4.5, 5.68], "Si96": [2.77, 5.69, 6.29], "Si98": [-0.35, 5.69, 12.31], "Si100": [10.27, 0.84, 10.27], "Si101": [11.38, 3.52, 9.9], "Si105": [2.46, 4.17, 1.64], "Si107": [11.1, 8.28, 8.4], "Fe110": [10.29, 3.45, 3.87]}}, {"charge": "−1", "unpaired_electrons": 5, "carriers": "on or beside the defect", "lowest_of_the_charges_tried_at_fermi_levels": "above 1.35 eV and below 3.86 eV", "formation_energy_in_r2scan_ev": 6.49, "correction_included_in_hse06_ev": 0.0, "bonds_of_the_added_Fe": "O at 1.83, O at 1.86, O at 1.87, O at 1.96 Å", "atoms_with_most_spin": [{"atom": "Fe110", "spin": 4.13}, {"atom": "O86", "spin": 0.24, "from_the_added_atom_angstrom": 1.8, "bonds": "Fe at 1.83, La at 2.29, La at 2.33 Å"}, {"atom": "O78", "spin": 0.24, "from_the_added_atom_angstrom": 1.9, "bonds": "Fe at 1.86, La at 2.43, La at 2.48, La at 2.51 Å"}, {"atom": "O48", "spin": 0.19, "from_the_added_atom_angstrom": 1.9, "bonds": "Fe at 1.87, La at 2.36, La at 2.64, La at 2.71 Å"}], "unpaired_electrons_tried_in_either_method": [1, 3, 5], "starts": {"HSE06": 1, "r²SCAN": 23}, "largest_force_ev_per_angstrom": 0.03, "relaxed_positions_of_atoms_that_moved_over_0.15_angstrom": {"La1": [0.93, 6.77, 3.34], "La2": [10.62, 5.98, 5.8], "La3": [8.7, 5.77, 9.49], "La6": [5.96, 4.27, 0.04], "La8": [8.87, 6.03, 2.4], "La9": [1.65, 6.71, 9.75], "La14": [9.32, 2.19, 7.19], "La17": [10.81, 10.8, 5.45], "La19": [10.64, 8.6, 11.64], "O21": [3.49, 7.12, 6.12], "O22": [8.81, 11.29, 6.36], "O23": [1.31, 5.63, 5.61], "O24": [3.94, -0.12, 7.32], "O25": [2.02, 2.54, 6.84], "O26": [2.54, 5.03, 3.0], "O27": [11.5, 1.87, 10.06], "O28": [1.03, 8.67, 1.71], "O29": [5.97, 4.66, 8.7], "O31": [10.17, 3.91, 8.95], "O32": [6.42, 2.54, 1.59], "O34": [1.84, 1.07, 8.88], "O37": [1.73, 8.98, 4.16], "O39": [3.42, 4.03, 12.94], "O40": [-0.09, 7.13, 8.18], "O43": [2.73, 8.22, 11.42], "O48": [11.46, 1.97, 3.62], "O49": [6.6, 0.04, 7.17], "O50": [1.02, 4.24, 9.92], "O53": [9.78, 8.05, 9.35], "O59": [8.76, 9.56, 3.81], "O61": [6.21, 6.02, 6.07], "O62": [8.73, 3.53, 2.67], "O64": [11.47, 1.34, 6.83], "O66": [3.12, 8.36, 8.6], "O69": [1.65, 2.85, 1.98], "O70": [11.11, 5.95, 1.0], "O71": [2.8, 5.45, 7.94], "O73": [11.0, 3.97, 11.49], "O74": [7.45, 2.43, 9.04], "O76": [8.63, 6.32, 7.24], "O77": [5.39, 8.51, 11.24], "O80": [-0.56, 6.54, 10.96], "O81": [10.54, 10.91, 11.83], "O82": [7.17, 1.86, 3.97], "O83": [1.19, 11.03, 6.78], "O84": [10.52, 9.2, 7.2], "O85": [7.41, 6.6, 11.5], "O86": [10.03, 3.73, 5.65], "O87": [1.59, 11.28, 2.51], "O88": [1.66, 5.24, 0.62], "O89": [3.7, 4.49, 5.7], "Si96": [2.78, 5.69, 6.29], "Si98": [-0.36, 5.68, 12.29], "Si100": [10.27, 0.83, 10.28], "Si101": [11.4, 3.49, 9.92], "Si105": [2.48, 4.2, 1.61], "Si107": [11.11, 8.3, 8.39], "Si108": [5.26, 0.59, 7.81], "Fe110": [10.28, 3.39, 3.87]}}, {"charge": "−2", "unpaired_electrons": 4, "carriers": "on or beside the defect", "lowest_of_the_charges_tried_at_fermi_levels": "above 3.86 eV and below 5.41 eV", "formation_energy_in_r2scan_ev": 9.77, "correction_included_in_hse06_ev": 0.27, "bonds_of_the_added_Fe": "O at 1.89, O at 1.94, O at 2.05, O at 2.11 Å", "atoms_with_most_spin": [{"atom": "Fe110", "spin": 3.63}, {"atom": "O86", "spin": 0.13, "from_the_added_atom_angstrom": 1.9, "bonds": "Fe at 1.89, La at 2.24, La at 2.28 Å"}], "unpaired_electrons_tried_in_either_method": [0, 2, 4], "starts": {"HSE06": 2, "r²SCAN": 24}, "largest_force_ev_per_angstrom": 0.008, "relaxed_positions_of_atoms_that_moved_over_0.15_angstrom": {"La1": [0.83, 6.81, 3.39], "La2": [10.6, 6.02, 5.82], "La3": [8.78, 5.8, 9.51], "La6": [5.96, 4.27, 0.04], "La8": [8.86, 5.93, 2.41], "La9": [1.65, 6.7, 9.76], "La12": [11.52, 1.18, 1.43], "La14": [9.35, 2.22, 7.13], "La16": [1.95, 3.2, 4.54], "La17": [10.86, 10.78, 5.43], "La19": [10.63, 8.59, 11.69], "O21": [3.5, 7.12, 6.11], "O22": [8.83, 11.29, 6.31], "O23": [1.3, 5.66, 5.6], "O24": [3.97, -0.19, 7.33], "O25": [2.02, 2.53, 6.81], "O26": [2.46, 5.09, 2.96], "O27": [11.5, 1.83, 10.05], "O28": [1.03, 8.68, 1.7], "O29": [5.78, 4.58, 8.63], "O30": [0.43, 9.08, 9.92], "O31": [10.18, 3.89, 8.96], "O32": [6.41, 2.53, 1.56], "O34": [1.9, 1.09, 8.88], "O37": [1.72, 9.04, 4.15], "O39": [3.43, 4.06, 12.97], "O40": [-0.09, 7.17, 8.22], "O41": [9.81, 8.23, 1.8], "O43": [2.74, 8.22, 11.43], "O45": [5.1, 2.2, 7.7], "O48": [11.55, 1.86, 3.64], "O49": [6.62, 0.02, 7.16], "O50": [1.04, 4.19, 9.88], "O53": [9.79, 8.08, 9.39], "O58": [10.9, 8.02, 4.28], "O62": [8.75, 3.53, 2.56], "O63": [4.0, 2.41, 3.84], "O64": [11.48, 1.3, 6.87], "O66": [3.1, 8.33, 8.61], "O67": [7.6, 3.93, 11.09], "O69": [1.64, 2.87, 1.95], "O70": [11.16, 5.89, 0.99], "O71": [2.78, 5.48, 7.93], "O73": [11.03, 3.92, 11.47], "O74": [7.42, 2.45, 9.0], "O77": [5.39, 8.5, 11.24], "O78": [10.81, 5.33, 3.55], "O79": [3.46, 9.71, 2.38], "O80": [-0.6, 6.5, 10.93], "O81": [10.46, 10.9, 11.83], "O82": [7.16, 1.9, 3.95], "O83": [1.21, 11.0, 6.81], "O84": [10.54, 9.24, 7.26], "O85": [7.4, 6.58, 11.5], "O86": [10.17, 3.78, 5.76], "O87": [1.57, 11.29, 2.46], "O88": [1.7, 5.22, 0.5], "O89": [3.68, 4.49, 5.7], "Si95": [6.36, 3.25, 7.98], "Si96": [2.77, 5.71, 6.28], "Si98": [-0.34, 5.64, 12.26], "Si100": [10.23, 0.82, 10.27], "Si101": [11.42, 3.45, 9.89], "Si105": [2.47, 4.23, 1.59], "Si107": [11.12, 8.33, 8.44], "Si108": [5.27, 0.54, 7.81], "Fe110": [10.36, 3.37, 3.92]}}, {"charge": "−3", "unpaired_electrons": 3, "carriers": "on or beside the defect", "lowest_of_the_charges_tried_at_fermi_levels": "above 5.41 eV", "formation_energy_in_r2scan_ev": 14.08, "correction_included_in_hse06_ev": 0.71, "bonds_of_the_added_Fe": "O at 1.87, O at 1.89, O at 2.08 Å", "atoms_with_most_spin": [{"atom": "Fe110", "spin": 2.98}], "unpaired_electrons_tried_in_either_method": [1, 3, 5], "starts": {"HSE06": 1, "r²SCAN": 23}, "largest_force_ev_per_angstrom": 0.047, "relaxed_positions_of_atoms_that_moved_over_0.15_angstrom": {"La1": [0.83, 6.74, 3.39], "La2": [10.59, 6.0, 5.84], "La3": [8.84, 5.79, 9.53], "La4": [3.9, 1.36, 1.76], "La5": [2.81, 9.27, 6.3], "La6": [6.08, 4.19, 0.22], "La7": [7.01, 10.75, 5.03], "La8": [8.83, 5.88, 2.4], "La9": [1.65, 6.66, 9.78], "La10": [2.74, 10.1, 10.01], "La12": [11.46, 1.23, 1.5], "La14": [9.42, 2.26, 7.08], "La15": [5.02, 6.74, 8.08], "La17": [10.9, 10.75, 5.44], "La19": [10.61, 8.6, 11.72], "La20": [8.31, 9.6, 8.17], "O21": [3.57, 7.09, 6.13], "O22": [8.85, 11.29, 6.29], "O23": [1.32, 5.75, 5.62], "O24": [3.97, -0.3, 7.35], "O25": [2.06, 2.49, 6.86], "O26": [2.52, 5.06, 3.0], "O27": [11.53, 1.81, 10.07], "O28": [1.02, 8.65, 1.71], "O29": [5.62, 4.46, 8.51], "O30": [0.44, 9.07, 9.94], "O31": [10.23, 3.88, 8.97], "O32": [6.17, 2.16, 1.42], "O34": [1.95, 1.05, 8.92], "O36": [4.88, 6.44, 1.02], "O37": [1.69, 9.02, 4.17], "O39": [3.45, 4.09, 12.95], "O40": [-0.09, 7.14, 8.26], "O41": [9.76, 8.24, 1.79], "O42": [7.33, 8.45, 6.27], "O43": [2.76, 8.15, 11.43], "O45": [5.09, 2.1, 7.61], "O46": [7.14, 3.29, 6.53], "O48": [11.67, 1.73, 3.76], "O49": [6.62, -0.06, 7.12], "O50": [1.08, 4.17, 9.93], "O53": [9.8, 8.09, 9.41], "O54": [4.23, 6.15, 10.52], "O56": [9.15, 1.86, 10.94], "O60": [6.2, 5.41, 2.87], "O61": [6.2, 6.04, 6.13], "O62": [8.12, 3.72, 1.89], "O64": [11.52, 1.26, 6.92], "O66": [3.1, 8.27, 8.63], "O67": [7.54, 3.93, 10.89], "O69": [1.7, 2.84, 1.94], "O70": [11.12, 5.89, 1.0], "O71": [2.76, 5.47, 7.94], "O73": [11.05, 3.91, 11.49], "O74": [7.41, 2.38, 8.89], "O77": [5.41, 8.44, 11.24], "O78": [10.78, 5.3, 3.55], "O80": [-0.6, 6.48, 10.96], "O81": [10.4, 10.92, 11.87], "O82": [7.21, 2.01, 3.83], "O83": [1.25, 10.97, 6.85], "O84": [10.56, 9.22, 7.28], "O85": [7.49, 6.59, 11.53], "O86": [10.25, 3.81, 5.79], "O87": [1.49, 11.26, 2.46], "O88": [1.68, 5.23, 0.58], "O89": [3.67, 4.48, 5.72], "Si93": [4.17, 7.41, 11.53], "Si95": [6.33, 3.17, 7.89], "Si96": [2.78, 5.71, 6.29], "Si98": [-0.35, 5.63, 12.29], "Si100": [10.23, 0.83, 10.27], "Si101": [11.45, 3.43, 9.92], "Si102": [7.61, 2.21, 2.25], "Si104": [7.7, 2.41, 10.52], "Si105": [2.49, 4.23, 1.62], "Si107": [11.14, 8.32, 8.47], "Si108": [5.28, 0.46, 7.79], "Fe110": [10.96, 3.45, 3.87]}}]}